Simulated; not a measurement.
{"formula": "NbPdSi", "space_group": "Pnma", "property": "vacancy", "of": {"defect": "Si vacancy", "charge": 0}, "method": {"name": "r²SCAN supercell, relaxed in a fixed cell", "program": "dft", "known_error": "In 25 pure metals the vacancy's energy was 0.3 eV from the measured one on average and up to 1.1 eV off; no alloy or metallic compound was checked, and of magnetic compounds only two oxides, whose O vacancies were 0.3 and 0.9 eV too high."}, "notes": ["It is in a supercell of 48 atoms that repeats every 9.9 Å.", "In the compound the chemical potential of Si is at most its element's, and wherever it is lower, the vacancy costs less by as much."], "values": {"formation_energy_with_its_atom_put_in_its_element_eV": 2.92, "the_same_with_no_atom_moved_eV": 3.13, "element_as": "Si (space group Fd-3m)", "change_of_net_moment_muB": 0.0}, "structure": {"cell": {"a": 6.463, "b": 3.755, "c": 7.447}, "sites": [["Nb", "4c", 0.0275, 0.25, 0.1637], ["Pd", "4c", 0.1479, 0.25, 0.5624], ["Si", "4c", 0.2692, 0.25, 0.8697]], "relaxed_in": "r²SCAN", "starting_structure": "a calculated one from the Materials Project"}, "ground_state": {"method": "r²SCAN", "program": "dft", "energy_above_hull_meV_per_atom": 0, "magnetic_order": "none"}, "notes_on_the_results": {"notes": ["Relaxing moves the nearest atoms: 4 Pd by 0.07 Å inwards on average; 5 Nb by 0.06 Å inwards on average.", "A learned potential (PET-OMat) gave DFT its first guess, and found no other low minimum by pushing the atoms around this vacancy."]}, "run_times": {"this_property": ["The learned potential PET-OMat, relaxations of a supercell with a vacancy (47 atoms, 1 defect position): 29 s on 16 vCPUs (AMD EPYC).", "r²SCAN relaxation in a fixed cell, 2 runs (3×3×3 k-mesh): 32 s (48 atoms, 4 steps) and 42 s (47 atoms, 5 steps) on 16 vCPUs (AMD EPYC).", "r²SCAN single point, 5 runs: from 13 s (12 atoms, 864 k-points) to 1.9 min (47 atoms, 6×6×6 k-mesh) on 16 vCPUs (AMD EPYC), summing to 4.3 min.", "r²SCAN single point (12 atoms, 108 k-points): 13 s on 4 vCPUs (AMD EPYC).", "Together these used 98 vCPU-minutes.", "Its runs, timed or not, include those on the perfect crystal, but not any shared ones behind its element's energy."]}}